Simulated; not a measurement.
{"formula": "Y2Ni2Ga", "space_group": "Immm", "property": "surface energy and work function", "of": {"face": "(1 0 1)", "terminations": ["Ga, with Y at 0.75 Å beneath it as cut", "Y, with 2 Ni at 1.11 Å beneath it as cut"]}, "method": {"name": "r²SCAN on a slab", "program": "dft", "known_error": "In our r²SCAN tests, work functions were 0.2 eV too low on average and up to 0.7 (37 faces of 16 crystals), and five elements' mean surface energies within 21% of measurement; compounds' are untested."}, "notes": ["The slab has no spin, so any moment that Ni would take up at the face is left out.", "The surface stress is rough: in our test on one face of a metal, it went from 0.8 to 1.9 N/m with the mesh and the thickness.", "The cut breaks 16.2 Y–Ga (3.14 to 3.23 Å), 16.2 Y–Ni (2.94 Å), 12.2 Y–Y (3.33 to 3.48 Å) and 8.1 Ni–Ga (2.53 Å) bonds per nm², for the two new faces together.", "The slab's two sides differ, so its energy and stress are their means, and any pair of numbers is in the order of the terminations.", "The slab is bare and stoichiometric. A learned potential (PET-OMat) chose its cut and starting positions, from which r²SCAN relaxed it, with its middle held. A reconstruction may have been missed, and no other thickness was tried."], "caution": "The crystal's structure or ground state is in some doubt; see the notes after the results.", "structure": {"cell": {"a": 4.169, "b": 5.329, "c": 8.262}, "sites": [["Y", "4i", 0, 0, 0.2982], ["Ni", "4g", 0, 0.2676, 0], ["Ga", "2b", 0, 0.5, 0.5]], "relaxed_in": "r²SCAN", "starting_structure": "a calculated one from the Materials Project", "slab": {"atoms": 20, "thickness_A": 14.9, "surface_cell": {"a": 5.33, "b": 5.34, "gamma": 119.9}}}, "values": {"mean_surface_energy_J_per_m2": 1.55, "work_function_eV": [3.65, 2.57], "mean_tensile_surface_stress_averaged_over_directions_N_per_m": 1.4, "outer_atoms_move_out_from_slab_middle_A": [{"Ga": -0.27}, {"Y": -0.14}]}, "ground_state": {"method": "r²SCAN", "program": "dft", "energy_above_hull_meV_per_atom": 0, "magnetic_order": "none"}, "notes_on_the_results": {"notes": ["Another cut of this face gives 1.52 J/m².", "The remaining notes are on the crystal's structure and ground state.", "Learned potentials relaxed some other structures of this formula and put them higher, and DFT didn't calculate them, so one may still be lower."]}, "run_times": {"this_property": ["The learned potential PET-OMat, first guess at the structure, which DFT may not use (5 atoms): 7 s on 4 vCPUs (Intel Xeon).", "The learned potential PET-OMat, screening and relaxations of candidate slabs, 3 runs (at most 112 atoms): from 37 s (1 face) to 2.5 min (12 faces) on 16 vCPUs (AMD EPYC), summing to 3.8 min.", "r²SCAN relaxation in a fixed cell, 4 runs (cell with vacuum): from 32 s (20 atoms, 81 k-points, 4 steps) to 68 s (20 atoms, 49 k-points, 5 steps) on 16 vCPUs (AMD EPYC), summing to 3.4 min.", "r²SCAN single point, 5 runs: from 26 s (10 atoms, 1,188 k-points) to 80 s (40 atoms, 66 k-points, cell with vacuum) on 16 vCPUs (AMD EPYC), summing to 3.7 min.", "r²SCAN single point, 3 runs (5 atoms): from 41 s (2,178 k-points) to 75 s (2,288 k-points) on 4 vCPUs (AMD EPYC), summing to 3.1 min.", "Together these used 3.1 vCPU-hours.", "These runs were for 4 cuts of its faces together."]}}